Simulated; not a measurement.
{"formula": "Cu13Ge3WS16", "space_group": "P-43n", "property": "lattice thermal conductivity", "of": {"temperature_K": 300}, "method": {"name": "the phonons' Boltzmann equation with three-phonon, four-phonon and isotope scattering but none by electrons, and wave-like tunnelling between branches, on forces from r²SCAN", "program": "The DFT code, phono3py 4.13 and FourPhonon 1.3, with our own scripts for the force constants", "known_error": "In our test on six metals, against the lattice's part in published calculations that have the electrons' scattering, three came within 15% and three were about 2 to 4 times too high, and four carbides and nitrides that we checked for their high values were 4 to 9 times too high."}, "notes": ["The conductivity is a mean over directions, for the perfect lattice as it is at 0 K, whether or not that survives to this temperature.", "The force constants were fitted to the forces in 22 randomly displaced supercells, without the long-range forces of Born charges, which need a gap.", "In r²SCAN the crystal has no gap, or one of under 0.1 eV. Heat that electrons carry, which is most of a good metal's, is left out, and so is their scattering of phonons. In our test, InAs, InSb and black phosphorus, whose calculated gaps are under 0.1 eV, came within 13% of their measured conductivities. Cu, TiC and θ-TaN came within 15% of the lattice's part in published calculations that have that scattering, but W was 4 times as high. Al was about 2 to 3.5 times as high as published even without it. TiN, HfN, TaC and NbC, which were checked for their high values, were 4 to 9 times as high as published lattice parts.", "The strongest bonds set the cubic forces' share, which says little of a loosely held atom.", "The carriers' medians are weighted by the heat that each mode carries, and that of the free path needn't be the product of the other two. These medians follow whichever modes still carry the heat, so more scattering can raise them.", "Branches are counted from the lowest at each wavevector.", "The phonons' mesh has 125 wavevectors, and a listed mode's share of the heat is that of all its equivalent wavevectors together. The modes nearest Γ also stand for the longer waves that the mesh misses, so their shares, and those of the lowest frequencies, depend on the mesh. The four-phonon rates are sampled at random, so the lifetime and share of a mode that is scattered mostly that way can be far off.", "Tunnelling between branches is in the conductivity, and is left out of the shares of the heat and of the medians.", "An element's sites are numbered in the order in which the structure lists them.", "The heat capacity and the diffusivity too are the vibrations' alone.", "The supercells' electrons are smeared by 0.2 eV, which weakens any anomaly that comes from the Fermi surface.", "Wavevectors q are in the reciprocal axes of the conventional cell.", "The values leave out spin–orbit coupling."], "caution": "Some of these results are doubtful; see the notes after them.", "values": {"conductivity_W_per_m_K": 3.8, "isotopically_pure_conductivity_W_per_m_K": 3.8, "conductivity_in_100_nm_grains_W_per_m_K": 1.9, "frequency_below_which_heat_is_carried_in_100_nm_grains_cm-1": {"50%": 41, "90%": 60}, "percent_of_heat_by_the_lowest_three_branches_in_100_nm_grains": 75, "lattice_thermal_diffusivity_mm2_per_s": 1.8, "isochoric_heat_capacity_MJ_per_m3_K": 2.1, "heat_carriers": {"median_free_path_nm": 93, "median_speed_km_per_s": 2.4, "median_lifetime_ps": 41, "percent_of_heat_capacity_that_carries_half_the_heat": 0.5}, "frequency_below_which_heat_is_carried_cm-1": {"50%": 36, "90%": 54}, "percent_of_heat_by_frequency_cm-1": {"0 to 20": 25, "20 to 30": 16, "30 to 40": 24, "40 to 50": 18, "50 to 60": 12, "60 to 70": 3, "over 70": 2}, "percent_of_heat_by_branch": {"1": 36, "2": 32, "3": 18, "4": 6, "5": 2, "6": 1, "7 to 198": 5}, "modes_that_carry_the_most_heat": [{"branch": 1, "at": "q = (1/5, 1/5, 0)", "equivalent_wavevectors": 12, "frequency_cm-1": 19, "speed_km_per_s": 2.1, "lifetime_ps": 130, "percent_of_heat": 8.6}, {"branch": 2, "at": "q = (1/5, 0, 0)", "equivalent_wavevectors": 6, "frequency_cm-1": 19, "speed_km_per_s": 3.0, "lifetime_ps": 100, "percent_of_heat": 8.1}, {"branch": 1, "at": "q = (1/5, 0, 0)", "equivalent_wavevectors": 6, "frequency_cm-1": 19, "speed_km_per_s": 3.0, "lifetime_ps": 100, "percent_of_heat": 8.1}, {"branch": 2, "at": "q = (1/5, 1/5, 0)", "equivalent_wavevectors": 12, "frequency_cm-1": 27, "speed_km_per_s": 2.9, "lifetime_ps": 54, "percent_of_heat": 7.1}, {"branch": 1, "at": "q = (2/5, 1/5, 0)", "equivalent_wavevectors": 24, "frequency_cm-1": 34, "speed_km_per_s": 2.6, "lifetime_ps": 44, "percent_of_heat": 7.1}, {"branch": 2, "at": "q = (2/5, 1/5, 0)", "equivalent_wavevectors": 24, "frequency_cm-1": 41, "speed_km_per_s": 2.6, "lifetime_ps": 33, "percent_of_heat": 5.6}, {"branch": 2, "at": "q = (2/5, 1/5, 1/5)", "equivalent_wavevectors": 24, "frequency_cm-1": 40, "speed_km_per_s": 2.3, "lifetime_ps": 41, "percent_of_heat": 4.9}, {"branch": 1, "at": "q = (2/5, 1/5, 1/5)", "equivalent_wavevectors": 24, "frequency_cm-1": 36, "speed_km_per_s": 2.2, "lifetime_ps": 41, "percent_of_heat": 4.7}], "heat_capacity_weighted_anharmonic_linewidth_percent_of_frequency": 6.0, "that_linewidth_without_four_phonon_scattering_percent": 2.8, "cubic_forces_at_classical_thermal_displacements_percent_of_harmonic": 21, "four_phonon_percent_of_heat_carrying_phonons_scattering": 15, "tunnelling_percent_of_conductivity": 9}, "structure": {"cell": {"a": 10.561}, "sites": [["Cu", "6c", 0.25, 0.5, 0], ["Cu", "8e", 0.2451, 0.2451, 0.2451], ["Cu", "12f", 0.2589, 0, 0], ["Ge", "6d", 0.25, 0, 0.5], ["W", "2a", 0, 0, 0], ["S", "8e", 0.3762, 0.3762, 0.3762], ["S", "24i", 0.1213, 0.3737, 0.6286]], "relaxed_in": "r²SCAN", "starting_structure": "a measured one from the Crystallography Open Database"}, "ground_state": {"method": "r²SCAN", "program": "dft", "energy_above_hull_meV_per_atom": 3, "magnetic_order": "none"}, "notes_on_the_results": {"notes": ["Its phonons live so long that scattering by electrons, which is left out, may well dominate. So the conductivity may be several times too high, and fall too fast with temperature.", "The conductivity would be 20% higher without four-phonon scattering, and unchanged in the relaxation-time approximation.", "Our own correction for the longest sound waves, which phono3py's mesh samples poorly, gives 17% of the conductivity.", "The grains' walls are taken to scatter every phonon. The conductivity in grains includes 0.31 W/(m K) of tunnelling, which was calculated again with the walls' scattering added to the modes' widths.", "Tunnelling isn't calculated again for the mean values without four-phonon scattering and with one isotope of each element, but is held at 0.33 W/(m K).", "By the fitted force constants, the lowest optical mode at Γ is 64 cm⁻¹, with 69% of its kinetic energy on Cu (42% on Cu2 and 26% on Cu3), 16% on W and 13% on S; and the lowest mode of the waves that double the cell, at M, is 41 cm⁻¹, with 53% of its kinetic energy on Cu (32% on Cu3 and 15% on Cu2), 24% on S (14% on S2) and 16% on W. A mode can be low because its atoms are heavy, so these shares needn't show which atom is held most loosely.", "At 300 K its phonons are strongly damped. Heat then also shifts their frequencies, which is left out, and can change the value by a third or more.", "A separate calculation of its harmonic spectrum, by frozen waves, found no imaginary mode at its own wavevectors.", "The remaining notes are on the crystal's structure and ground state.", "The ground state's Fermi level lies less than 0.1 eV below a gap of about 1.0 eV, with 2 holes between them for every 66 atoms."]}, "run_times": {"this_property": ["Drawing of randomly displaced supercells: 3 s on 4 vCPUs (AMD EPYC).", "r²SCAN single point, 24 runs: from 1.8 min (198 atoms, 6 k-points) to 6.6 min (264 atoms, 2×2×2 k-mesh) on 16 vCPUs, summing to 80 min.", "r²SCAN single point, 2 runs (330 atoms, 12 k-points): 8.8 to 11 min each on 32 vCPUs (Intel Xeon).", "phono3py and FourPhonon, phonon Boltzmann transport with three-phonon scattering and randomly sampled four-phonon processes, after a fit of force constants to given forces (66 atoms, 125 three-phonon q-points): 7.5 min on 16 vCPUs (AMD EPYC).", "Together these used 34 vCPU-hours."]}}